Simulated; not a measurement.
{"formula": "BaRh2In2", "space_group": "P4/nmm", "property": "relaxed structure and formation energy", "method": {"name": "r²SCAN", "program": "dft", "known_error": "On alloys and other crystals with few anions or none in our tests, it missed measured formation enthalpies by 0.05 eV per atom and volumes by 1.5% on average. Its competing phases and elements may have used any of our builds. Put on one zero, their energies agreed within 0.13 meV per atom in nine of ten, but about one magnetic run in fifty ended in another state."}, "notes": ["A learned potential took the relaxation's first steps, and DFT finished it. No distortion of lower symmetry was looked for, except any that an order of spins or orbitals brings, so the crystal may be unstable against one.", "The hull is built from a list of measured and predicted phases of these elements, in the same method. Most of those were relaxed by a learned potential and then loosely by DFT, which in a few left the potential's cell as it was.", "In our tests the cohesive energies of 22 transition metals missed by 0.4 eV per atom on average, and a compound carries its elements' errors in proportion.", "The states at the Fermi level are averaged over about 0.1 eV.", "A label such as Rh1 counts that element's sites, in the structure's order.", "The formation energy is relative to bcc Ba, fcc Rh and tetragonal In."], "values": {"formation_energy_eV_per_atom": -0.498, "energy_above_hull_meV_per_atom": 28, "cohesive_energy_eV_per_atom": 4.04, "band_gap_eV": 0.0, "states_at_fermi_level_per_eV_per_atom": 0.45, "unenhanced_sommerfeld_coefficient_mJ_per_K2_per_mol_of_atoms": 1.06, "density_g_per_cm3": 8.05, "volume_Å3_per_atom": 23.62, "magnetic_order": "none", "dimensions_of_bonding": 3, "is_polar": false, "nearest_neighbours_Å": {"Rh–In": 2.68, "Ba–Rh": 3.42}, "neighbours": {"Ba": "8 Rh (4 at 3.42 and 4 at 3.66 Å) and 9 In (4 at 3.53, 4 at 3.70 and 1 at 3.78 Å)", "Rh1": "4 In at 2.68 Å, 4 Rh at 3.32 Å and 4 Ba at 3.42 Å", "Rh2": "5 In (4 at 2.69 and 1 at 2.73 Å) and 4 Ba at 3.66 Å", "In1": "4 Rh at 2.69 Å, 4 In at 3.32 Å and 4 Ba at 3.70 Å", "In2": "5 Rh (4 at 2.68 and 1 at 2.73 Å) and 4 Ba at 3.53 Å"}, "lowest_mixture_of_other_formulas": [{"formula": "Ba3Rh4In4", "space_group": "I-43m", "share_of_atoms": 0.733, "formation_energy_eV_per_atom": -0.53, "structure_is_from": "OQMD"}, {"formula": "RhIn", "space_group": "Pm-3m", "share_of_atoms": 0.267, "formation_energy_eV_per_atom": -0.515, "structure_is_from": "the Materials Project"}], "energy_above_that_mixture_meV_per_atom": 28}, "structure": {"origin_choice": 2, "cell": {"a": 4.701, "c": 10.686}, "sites": [["Ba", "2c", 0.25, 0.25, 0.2328], ["Rh", "2a", 0.75, 0.25, 0], ["Rh", "2c", 0.25, 0.25, 0.6232], ["In", "2b", 0.75, 0.25, 0.5], ["In", "2c", 0.25, 0.25, 0.8789]], "relaxed_in": "r²SCAN", "before_relaxation": {"source": "a calculated one from the Open Quantum Materials Database", "space_group": "P4/nmm", "origin_choice": 2, "cell": {"a": 4.752, "c": 10.775}, "sites": [["Ba", "2c", 0.25, 0.25, 0.234], ["Rh", "2a", 0.75, 0.25, 0], ["Rh", "2c", 0.25, 0.25, 0.6238], ["In", "2b", 0.75, 0.25, 0.5], ["In", "2c", 0.25, 0.25, 0.8784]]}}, "notes_on_the_results": {"notes": ["Another structure of this formula, one from Alexandria in space group Fddd, lies 18 meV per atom below the crystal. That structure has a formation energy of −0.516 eV per atom and 24.8 Å³ per atom, and is listed with 10 atoms in its primitive cell. On its own mesh of k-points, that structure's gap is 0.1 eV in r²SCAN (a full calculation, which looks between those k-points, may find it up to 1 eV narrower, or closed).", "No lower state came from starting with parallel spins."]}, "run_times": {"relaxation_and_ground_state": ["The learned potential PET-MAD, first guess at the structure, which DFT may not use (10 atoms): 14 s on 4 vCPUs (AMD EPYC).", "r²SCAN single point, 5 runs (10 atoms): from 6 s (128 k-points, light settings) to 23 s (128 k-points, spin-polarised, light settings) on 4 vCPUs, summing to 71 s.", "r²SCAN relaxation (10 atoms, 192 k-points, 5 steps): 7 s on 16 vCPUs (AMD EPYC).", "r²SCAN single point with band energies (10 atoms, 196 k-points, bands at 111 k-points): 9 s on 16 vCPUs (AMD EPYC).", "Together these used 9.9 vCPU-minutes."]}}